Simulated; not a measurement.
{"formula": "Y2MnFeSi2", "space_group": "P-4m2", "property": "electric field gradients and quadrupole couplings", "method": {"name": "r²SCAN", "program": "dft", "known_error": "In our tests on 74 crystals, none a known magnet or with a U, 83 quadrupole couplings lay typically 10% from the measured ones, but small ones can be far off, and in four salts with nearly degenerate d orbitals Fe's Mössbauer splittings were mostly 1.6 to 3 times too large."}, "notes": ["The gradients are for atoms at rest. Vzz is the tensor's principal value of largest size. A coupling is the size of eQVzz/h, for the isotope's tabulated quadrupole moment Q (Stone, IAEA, INDC(NDS)-0833, 2021).", "The remaining notes are on the crystal's structure and ground state.", "r²SCAN puts the magnetic metals Cr, Fe and Co too low in energy beside many of their compounds, so one that has been made can seem unstable, most of all where that element is among its competing phases.", "r²SCAN can give a metal moments that are too large, or that the real one lacks, and can choose the wrong order."], "caution": "Some of these results are doubtful; see the notes after them.", "structure": {"cell": {"a": 3.989, "c": 7.05}, "sites": [["Y", "2g", 0, 0.5, 0.3352], ["Mn", "1a", 0, 0, 0], ["Fe", "1b", 0.5, 0.5, 0], ["Si", "2g", 0, 0.5, 0.7854]], "relaxed_in": "r²SCAN", "starting_structure": "a calculated one from the Open Quantum Materials Database"}, "values": {"sites": {"Y": {"Vzz_1e21_V_per_m2": 0.99, "asymmetry": 0.83}, "Mn": {"Vzz_1e21_V_per_m2": 0.72, "asymmetry": 0.29, "Vzz_axis": "towards a neighbouring Si", "isotope": "55Mn", "quadrupole_coupling_size_MHz": 5.76, "highest_NQR_line_MHz": 1.7}, "Fe": {"Vzz_1e21_V_per_m2": -2.68, "asymmetry": 0.81}, "Si": {"Vzz_1e21_V_per_m2": -0.81, "asymmetry": 0.04}}}, "ground_state": {"method": "r²SCAN", "program": "dft", "energy_above_hull_meV_per_atom": 58, "magnetic_order": "antiferromagnetic", "kind_of_order_is_decided_in_this_method": false}, "notes_on_the_results": {"notes": ["By Löwdin's projections, Mn's d orbitals hold 5.67 electrons, and dxy + dx²−y² − (dxz + dyz)/2 − dz² is +0.04, with z along the axis of Vzz. These counts move charge from anions to cations, so they compare only between sites with like neighbours, and to about 0.03 electron. A positive imbalance makes Vzz more positive, but uneven p orbitals, which aren't counted, often outweigh it.", "At Y, Fe and Si, a coarser mesh of k-points may change the gradient by up to a quarter, or by 0.04 × 10²¹ V/m² where it is small.", "The gradients are those of the magnetic state, whose order, uneven filling of the orbitals or slight distortion can give a site a gradient or an asymmetry that the structure's symmetry forbids. Where it makes a site's atoms differ, the largest is given. Vzz runs from +0.96 to +0.99 at Y and from −0.81 to +0.73 at Si. An NQR line leaves out the hyperfine field of that order, which would split it.", "Where the asymmetry is near 1, Vzz's sign and axis say little.", "The remaining notes are on the crystal's structure and ground state.", "The magnetic order is undecided, since the lowest states are too close to rank with confidence.", "In its magnetic order, a distortion strains the crystal by up to 0.9% and shifts atoms by up to 0.02 Å, which is averaged out in the structure that is given."]}, "run_times": {"this_property": ["r²SCAN single point with electric field gradients, 2 runs (12 atoms, spin-polarised): 97 s (384 k-points) and 2.6 min (864 k-points) on 16 vCPUs (AMD EPYC).", "r²SCAN single point (12 atoms, 432 k-points, spin-polarised): 2.0 min on 16 vCPUs (AMD EPYC).", "Together these used 98 vCPU-minutes."]}}